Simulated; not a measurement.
{"formula": "Ru2TiSi", "space_group": "Fm-3m", "property": "orbital make-up of the electronic states", "method": {"name": "r²SCAN, with Löwdin's projections of the states", "program": "our DFT code", "known_error": "In our tests on 61 crystals, our DFT code and VASP agreed within 0.05 eV on a centre and 1 point on a share nine times in ten, but another choice of orbitals often changes a share by 10 to 60% of itself, and typically moves a centre by 0.1 eV, or by 0.3 for an early metal's d and 0.7 for a metal's p."}, "notes": ["Our DFT code projects the states on free atoms' orbitals, made orthogonal by Löwdin's method, and our own script averages over energy, so counts and shares are approximate.", "A shell's centre is the mean energy of the middle 80% of its filled states, over all its element's atoms, and its marks are the means around their 10% and 90% points. Its count includes its share of the bonds, so a formally empty shell has one too.", "Energies are from the valence-band top, and states are counted down to −12 eV, or −17 for Ti 3d and Si 3p. A shell may have gaps between its marks, so its centre is a mean and needn't be a level. Weight in a distant band can pull a mark far out, and the centre too.", "The shares of the highest filled and the lowest empty state are means over any states that are degenerate with them. Those within 0.3 eV can differ, since a flatter band nearby can outweigh that state.", "The rest of the states lies in shells that aren't named, such as most elements' outer s, or in no orbital, as between the atoms. Most metals' empty p shells aren't projected on, so their neighbours' counts and shares take in part of that weight.", "The remaining notes are on the crystal's structure and ground state.", "In an intermetallic compound, boride, carbide or silicide of a transition metal, the gap in r²SCAN can be too wide as well as too narrow."], "values": {"filled_shells": {"Ru 4d": {"electrons_per_atom": 7.5, "centre_eV": -3.35, "lower_mark_eV": -5.8, "upper_mark_eV": -1.6}, "Ti 3d": {"electrons_per_atom": 2.8, "centre_eV": -3.26, "lower_mark_eV": -6.1, "upper_mark_eV": -1.6}, "Si 3p": {"electrons_per_atom": 2.8, "centre_eV": -5.0, "lower_mark_eV": -6.6, "upper_mark_eV": -2.1}}, "shares_within_0.3_eV_of_the_valence_band_top_percent": {"Ru 4d": 50, "Ti 3d": 36, "Si 3p": 2, "the rest": 12}, "shares_within_0.3_eV_of_the_conduction_band_bottom_percent": {"Ti 3d": 90, "Ru 4d": 4, "Si 3p": 1, "the rest": 5}, "shares_of_the_highest_filled_state_percent": {"Ti 3d": 43, "Ru 4d": 43, "the rest": 14}, "shares_of_the_lowest_empty_state_percent": {"Ti 3d": 95, "the rest": 5}}, "structure": {"cell": {"a": 5.96}, "sites": [["Ru", "8c", 0.25, 0.25, 0.25], ["Ti", "4a", 0, 0, 0], ["Si", "4b", 0.5, 0.5, 0.5]], "relaxed_in": "r²SCAN", "starting_structure": "a calculated one from the Materials Cloud three-dimensional crystals database, as copied in the data set Massive Atomic Diversity"}, "ground_state": {"method": "r²SCAN", "program": "our DFT code", "energy_above_hull_meV_per_atom": 0, "magnetic_order": "none"}, "run_times": {"this_property": ["Our DFT code, r²SCAN single point with density of states (4 atoms, 9×9×9 k-mesh, 16×16×16 k-mesh for the density of states): 7 s on 4 vCPUs (Intel Xeon)."]}}